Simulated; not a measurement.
{"fragment": "F", "formula": "F", "face": "Ti₅Si₃(0001)", "about": "Part of a network of reactions for the thermal atomic layer deposition of Ti5Si3 on itself. The slab was cut from the crystal at rev-vdW-DF2's lattice (a = 7.444, c = 5.105 Å), and is 7.7 Å thick, with its lowest 53% of atoms held and Si and Ti outermost. In rev-vdW-DF2 it had the lowest surface energy of 13 endings of 3 low-index faces that aren't polar, each in its smallest cell, at chemical potentials midway between those of the film's equilibria with its two neighbouring solids. It's a magnet in rev-vdW-DF2, with up to 0.3 μB on an atom, and the learned potentials that proposed its structures take no spin. In rev-vdW-DF2's tests of this slab with Cl, CO and an adatom, a finer k-mesh than the energies' moved an energy of adsorption by up to 0.005 eV (0.2%), and more held layers by 0.08 eV (3.8%), where the percentages are of those energies' mean size. The moments lie in the slab's held underside, and the calculated crystal has none. They vary by a few μB a cell with the method and the k-mesh, at little cost in energy. r²SCAN+rVV10 would make the clean slab a stronger magnet, and 10 meV an atom lower than without spin, but that state isn't used.", "method": "Plane-wave PAW DFT. rev-vdW-DF2 made the structures and vibrations, from starts that learned potentials proposed, and r²SCAN+rVV10, optB88-vdW and RPBE are single points on those structures. optB88-vdW is close kin to rev-vdW-DF2, so their agreement shows little, and RPBE has no dispersion, so it binds large fragments too weakly. A star marks what is adsorbed. Each fragment is alone in its cell on a clean face, where a film that grows is crowded and rough. Energies are electronic, with no zero-point energy unless they say so. The slab is Ti54Si36, with its lowest 48 atoms held, in a cell of 1.44 nm² by 22.5 Å, with a dipole correction. Its k-mesh is 2×2 shifted for structures and 3×3 shifted for energies, which are extrapolated from a Gaussian smearing of 0.2 eV. Each energy had a search for lower electronic states. rev-vdW-DF2's also tested for a magnet, and the other methods have spin only where it found one. Free molecules and solids were relaxed in rev-vdW-DF2 too, in cells and meshes of their own, and each method has one cutoff for them and the slab. Atoms count as bonded within 1.22 times the sum of their covalent radii plus 0.1 Å, and hollows of different stacking aren't told apart. Wavenumbers are with the slab held still, so by the reduced mass the stretch of a bond to one of its atoms is too low, by up to about half where that atom is much the lighter.", "search": "The learned potential PET-MAD relaxed 32 starts, which were made by docking it at random sites. Another learned potential relaxed 48 more starts. DFT relaxed 2 of the proposed structures.", "known_errors": ["Against 9 binding energies of H, O and small molecules on Ru, Rh and Ir, derived from measurements, the mean absolute error was 0.33 eV (29% of the mean size) in rev-vdW-DF2, 0.49 (43%) in r²SCAN+rVV10, 0.33 (29%) in optB88-vdW and 0.29 (25%) in RPBE. In rev-vdW-DF2, all of them were too strong. RPBE's error is mostly that of NH₃ and two alkanes, which it binds too weakly or not at all. In rev-vdW-DF2, 7 differences between them of over 0.2 eV (0.61 on average) were 25% off, and 100% had the right sign. So rev-vdW-DF2 missed our pass mark (0.2 eV and 25%, with differences under 50% off and 85% right in sign). Trends between faces are barely tested. No measured case had a halogen, a precursor or a large ligand, or was on Mo or a compound.", "A random 75 early fragments were searched again, about three times as hard and from another seed. In rev-vdW-DF2 that found a state over 0.1 eV lower (3% of a mean formation energy) in 6 of them, by at most 0.8 eV. The larger ones among them had had about 50 to 65 starts on PET-MAD, where later ones have 112."], "adsorption_energy_eV": {"reaction": "F(g) → F*", "unpaired_electrons_in_the_gas": 1, "rev-vdW-DF2": -6.5, "r²SCAN+rVV10": -6.45, "optB88-vdW": -6.47, "RPBE": -5.81, "range": "0.69 eV, 11% of their mean size (0.05 eV without RPBE)", "signs": "agree"}, "formation_energy_eV": {"reaction": "HF(g) → F* + 0.5 H2(g)", "rev-vdW-DF2": -2.61, "r²SCAN+rVV10": -2.78, "optB88-vdW": -2.67, "RPBE": -2.13, "range": "0.65 eV, 26% of their mean size (0.17 eV without RPBE)", "signs": "agree"}, "desorption": {"about": "Whole, by detailed balance with an ideal gas, assuming that every collision sticks with no barrier, on 15 sites a nm². It may react sooner. The adsorbate's atoms vibrate harmonically on a rigid slab, with imaginary modes and those under 50 cm⁻¹ raised to that, which understates the entropy of what is loosely bound.", "°C": [200, 300, 400], "rev-vdW-DF2_zero_point_change_on_adsorbing_eV": 0.05, "free_energy_of_adsorption_at_10_Pa_eV": {"rev-vdW-DF2": [-5.45, -5.23, -5.01], "r²SCAN+rVV10": [-5.4, -5.18, -4.97], "optB88-vdW": [-5.41, -5.2, -4.98], "RPBE": [-4.75, -4.54, -4.32]}, "log10_rate_constant_per_s": {"rev-vdW-DF2": [-53.7, -41.8, -33.3], "r²SCAN+rVV10": [-53.2, -41.3, -33.0], "optB88-vdW": [-53.4, -41.5, -33.1], "RPBE": [-46.4, -35.7, -28.2], "range": [7.3, 6.1, 5.1], "range_without_RPBE": [0.5, 0.5, 0.3]}}, "in_rev-vdW-DF2": {"bonded": "F to 3 Ti", "bonds_to_the_slab_Å": {"F1–Ti(s)": [2.11, 2.11, 2.11]}, "bader_charge_e": -0.79, "work_function_eV": {"clean": 4.54, "with_it": 4.47}, "d_band_centre_of_the_bonded_atoms_when_clean_eV": 0.95, "moment_of_the_cell_μB": {"clean": 2.07, "with_it": 3.63}, "largest_move_of_a_slab_atom_Å": 0.17, "wavenumbers_cm-1": "289 289 305", "poses_and_their_eV_above_it_on_the_structures_mesh": [["F to 3 Ti", 0.0], ["F to 1 Ti", 0.92]], "structure_Å": "F1 0.00 0.00 0.92; Ti(s) 0.00 -1.80 -0.18; Ti(s) -1.56 0.90 -0.18; Ti(s) 1.56 0.90 -0.18"}, "doubts": ["Some of these results are doubtful; see the notes after them."], "notes_on_the_results": {"doubts": ["It has no spin in r²SCAN+rVV10, which would make the slab a stronger magnet. Its energy includes rev-vdW-DF2's change with spin less the clean slab's, of -0.04 eV.", "It had the program's warning on its electronic state: changed order, unconfirmed state."]}, "run_times": ["a search for a fragment's poses with the learned potential PET-MAD (91 atoms): 55 s on 16 vCPUs (AMD EPYC).", "relaxations with a learned potential, and not DFT (91 atoms): 7 s on one shared H100.", "rev-vdW-DF2 relaxation of a slab, 3 runs (90 to 91 atoms): 360 to 677 s each on 16 vCPUs (AMD EPYC, Intel Xeon).", "rev-vdW-DF2 single point on a slab, with a search for lower electronic states, 5 runs (90 to 91 atoms): 83 to 2,617 s each on 16 vCPUs (AMD EPYC, Intel Xeon).", "r²SCAN+rVV10 single point on a slab, with a search for lower electronic states, 2 runs (90 to 91 atoms): 187 to 282 s each on 16 vCPUs (AMD EPYC, Intel Xeon).", "optB88-vdW single point on a slab, with a search for lower electronic states, 2 runs (90 to 91 atoms): 494 to 1,603 s each on 16 vCPUs (AMD EPYC, Intel Xeon).", "RPBE single point on a slab, with a search for lower electronic states, 2 runs (90 to 91 atoms): 391 to 799 s each on 16 vCPUs (AMD EPYC).", "rev-vdW-DF2 force constants of an adsorbate by finite differences in the DFT code (91 atoms): 489 s on 16 vCPUs (AMD EPYC)."]}